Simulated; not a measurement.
{"formula": "LaPd5P", "space_group": "P4/mmm", "property": "relaxed structure and formation energy", "method": {"name": "r²SCAN", "program": "dft", "known_error": "On alloys and other crystals with few anions or none in our tests, it missed measured formation enthalpies by 0.05 eV per atom and volumes by 1.5% on average. Its competing phases and elements may have used any of our builds. Put on one zero, their energies agreed within 0.13 meV per atom in nine of ten, but about one magnetic run in fifty ended in another state."}, "notes": ["A learned potential took the relaxation's first steps, and DFT finished it. No distortion of lower symmetry was looked for, except any that an order of spins or orbitals brings, so the crystal may be unstable against one.", "The hull is built from a list of measured and predicted phases of these elements, in the same method. Most of those were relaxed by a learned potential and then loosely by DFT, which in a few left the potential's cell as it was.", "In our tests the cohesive energies of 22 transition metals missed by 0.4 eV per atom on average, and a compound carries its elements' errors in proportion.", "The states at the Fermi level are averaged over about 0.1 eV.", "A label such as Pd1 counts that element's sites, in the structure's order.", "The formation energy is relative to double hcp La, fcc Pd (ferromagnetic in r²SCAN, unlike the real metal; the moments lower that metal by about 10 meV per Pd atom) and black P (measured enthalpies usually start from red P or else from white P, which lies higher).", "Our list of phases has no other structure of this formula, so none was compared."], "structure": {"cell": {"a": 4.09, "c": 7.176}, "sites": [["La", "1a", 0, 0, 0], ["Pd", "1c", 0.5, 0.5, 0], ["Pd", "4i", 0, 0.5, 0.3069], ["P", "1d", 0.5, 0.5, 0.5]], "relaxed_in": "r²SCAN", "before_relaxation": {"source": "a calculated one from the Alexandria database", "space_group": "P4/mmm", "cell": {"a": 4.114, "c": 7.219}, "sites": [["La", "1a", 0, 0, 0], ["Pd", "1c", 0.5, 0.5, 0], ["Pd", "4i", 0, 0.5, 0.3066], ["P", "1d", 0.5, 0.5, 0.5]]}}, "values": {"formation_energy_eV_per_atom": -0.681, "energy_above_hull_meV_per_atom": 97, "cohesive_energy_eV_per_atom": 4.66, "band_gap_eV": 0.0, "states_at_fermi_level_per_eV_per_atom": 0.38, "unenhanced_sommerfeld_coefficient_mJ_per_K2_per_mol_of_atoms": 0.9, "density_g_per_cm3": 9.71, "volume_Å3_per_atom": 17.15, "magnetic_order": "none", "dimensions_of_bonding": 3, "is_polar": false, "nearest_neighbours_Å": {"Pd–P": 2.47, "La–Pd": 2.89}, "neighbours": {"La": "12 Pd (4 at 2.89 and 8 at 3.01 Å) [cuboctahedron]", "Pd1": "4 La at 2.89 Å and 8 Pd at 3.01 Å [cuboctahedron]", "Pd2": "2 P at 2.47 Å (112° apart), 7 Pd (1 at 2.77, 4 at 2.89 and 2 at 3.01 Å) and 2 La at 3.01 Å", "P": "8 Pd at 2.47 Å [PPd₈ cube]"}, "lowest_mixture_of_other_formulas": [{"formula": "La2Pd8P", "space_group": "Amm2", "share_of_atoms": 0.547, "formation_energy_eV_per_atom": -0.81, "structure_is_from": "OQMD"}, {"formula": "La2Pd21P6", "space_group": "Fm-3m", "share_of_atoms": 0.36, "formation_energy_eV_per_atom": -0.677, "structure_is_from": "Alexandria"}, {"formula": "LaPd3P", "space_group": "Aea2", "share_of_atoms": 0.093, "formation_energy_eV_per_atom": -0.986, "structure_is_by_analogy": true}], "energy_above_that_mixture_meV_per_atom": 97}, "notes_on_the_results": {"notes": ["No lower state came from starting with parallel spins."]}, "run_times": {"relaxation_and_ground_state": ["The learned potential PET-MAD, first guess at the structure, which DFT may not use (7 atoms): 19 s on 4 vCPUs (AMD EPYC).", "r²SCAN single point, 5 runs (7 atoms): from 6 s (294 k-points, light settings) to 10 s (720 k-points) on 4 vCPUs (AMD EPYC), summing to 41 s.", "r²SCAN relaxation (7 atoms, 300 k-points, 5 steps): 15 s on 4 vCPUs (AMD EPYC).", "r²SCAN single point with band energies (7 atoms, 384 k-points, bands at 186 k-points): 13 s on 4 vCPUs (AMD EPYC).", "Together these used 5.9 vCPU-minutes."]}}